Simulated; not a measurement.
{"formula": "MgNiSiO4", "space_group": "Pnma", "property": "electronic permittivity and Born charges", "method": {"name": "HSE06 perturbation theory, with the ions held, on the structure from r²SCAN+U (U = 2.4 eV on Ni), in its magnetic order", "program": "dft", "known_error": "In our tests of HSE06 on 15 magnetic insulators, beside four in which it gave no value or didn't finish, the electronic permittivity was typically 6% from the measured one, and no crystal's mean error was much over 10%, except in two compounds of Eu, whose values were 20 and 51% too high."}, "notes": ["The indices and the reflectance, at normal incidence, hold well below the gap and above the vibrations, and the polarisability is by Clausius and Mossotti's relation. A single permittivity is a mean over directions, and the single index and the reflectance follow from the mean electronic permittivity. The principal indices are listed lowest first, and the birefringence is their spread.", "Tensors have x along a and y in the plane of a and b, and a Born tensor is that of the atom at its site's listed position, with a row for each direction of the field. An element's sites are numbered in the structure's order.", "The structure's stability wasn't tested in HSE06.", "The remaining notes are on the crystal's structure and ground state.", "In our tests on oxides of divalent Mn or Ni, the gap in r²SCAN with a U was mostly too narrow, by up to 1.8 eV.", "r²SCAN+U can choose the wrong magnetic order, or give one to a crystal that really has none."], "caution": "Some of these results are doubtful; see the notes after them.", "structure": {"cell": {"a": 10.073, "b": 5.961, "c": 4.755}, "sites": [["Mg", "4a", 0, 0, 0], ["Ni", "4c", 0.2262, 0.25, 0.4954], ["Si", "4c", 0.405, 0.25, 0.9288], ["O", "4c", 0.0538, 0.25, 0.7208], ["O", "4c", 0.4092, 0.25, 0.2681], ["O", "8d", 0.1639, 0.5313, 0.2768]], "relaxed_in": "r²SCAN+U (U = 2.4 eV on Ni)", "starting_structure": "a calculated one from the Materials Project"}, "values": {"electronic_permittivity": 3.11, "refractive_index": 1.76, "principal_refractive_indices": [1.762, 1.764, 1.765], "birefringence": 0.003, "reflectance_below_the_gap": 0.076, "electronic_polarisability_Å3_per_formula_unit": 7.04, "electronic_permittivity_tensor": [[3.11, 0, 0], [0, 3.1, 0], [0, 0, 3.12]], "born_charges_e": [{"site": "Mg", "mean": 2.06, "tensor": [[1.95, -0.26, 0.04], [-0.23, 2.01, -0.13], [0.04, -0.11, 2.22]]}, {"site": "Ni", "mean": 2.15, "tensor": [[2.27, 0, 0.05], [0, 2.21, 0], [0.1, 0, 1.97]]}, {"site": "Si", "mean": 3.08, "tensor": [[3.02, 0, -0.06], [0, 2.99, 0], [0.11, 0, 3.22]]}, {"site": "O1", "mean": -1.83, "tensor": [[-2.34, 0, -0.03], [0, -1.5, 0], [0.02, 0, -1.64]]}, {"site": "O2", "mean": -1.83, "tensor": [[-1.6, 0, 0.15], [0, -1.45, 0], [0.1, 0, -2.44]]}, {"site": "O3", "mean": -1.81, "tensor": [[-1.65, 0.22, 0.16], [0.24, -2.13, 0.09], [0.14, 0.16, -1.66]]}]}, "ground_state": {"method": "r²SCAN+U", "program": "dft", "energy_above_hull_meV_per_atom": 29, "magnetic_order": "antiferromagnetic"}, "notes_on_the_results": {"notes": ["The field's k-mesh was a little too coarse. So HSE06's response is corrected by half of the change that PBEsol+U shows from that mesh to a converged one, since HSE06's electronic permittivity changed by about that share in our tests. Uncorrected, the mean electronic permittivity is 3.10.", "The remaining notes are on the crystal's structure and ground state.", "The crystal lies 29 meV per atom above another structure of this formula, one from OQMD in space group Pnma too but with its atoms arranged differently."]}, "run_times": {"this_property": ["HSE06 single point (28 atoms, 12 k-points, spin-polarised): 48 s on 16 vCPUs (AMD EPYC).", "HSE06 DFPT permittivity and Born charges with their ground state (28 atoms, 12 k-points, spin-polarised): 19 min on 16 vCPUs (AMD EPYC).", "PBEsol+U single point, 2 runs (28 atoms, spin-polarised): 20 s (36 k-points) and 87 s (144 k-points) on 4 vCPUs.", "PBEsol+U single point with band energies, 2 runs (28 atoms, 144 k-points, spin-polarised): 66 s (bands at 29 k-points) and 3.0 min (bands at 72 k-points) on 4 vCPUs (Intel Xeon).", "PBEsol+U DFPT permittivity and Born charges with their ground state (28 atoms, 12 k-points, spin-polarised): 4.6 min on 4 vCPUs (Intel Xeon 6975P-C).", "PBEsol+U DFPT permittivity and Born charges with their ground state (28 atoms, 36 k-points, 144-point k-mesh for the field's response in a reduced basis, spin-polarised): 4.6 min on 16 vCPUs (Intel Xeon).", "Together these used 7.2 vCPU-hours."]}}